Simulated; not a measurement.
{"formula": "BaSr7Co2Fe6O24", "space_group": "Amm2", "property": "magnetic ground state among collinear orders", "method": {"name": "r²SCAN+U (U = 2.3 eV on Co and 2.5 eV on Fe)", "program": "dft", "known_error": "On oxides and halides with a U in our tests, it told rightly whether a magnet has a net moment or is an antiferromagnet in 158 of 184, missed measured ordered moments by 0.3 μB on average, and gave an order to 10 of 11 that really have none. Its competing phases and elements may have used any of our builds. Put on one zero, their energies agreed within 0.13 meV per atom in nine of ten, but about one magnetic run in fifty ended in another state."}, "notes": ["The moments are spins alone, and a site's is that within a sphere whose radius is about 0.4 of its atom's shortest bond.", "A label such as Fe1 counts that element's sites, in the structure's order.", "The polarisation is averaged over about 0.1 eV.", "Moments that are too large can reverse the polarisation's sign, as they do in iron."], "caution": "Some of these results are doubtful; see the notes after them.", "values": {"magnetic_order": "ferromagnetic", "kind_of_order_is_decided_in_this_method": true, "net_moment_μB_per_formula_unit": 30.04, "magnetisation_T": 0.76, "site_moments_μB": {"Co": 2.78, "Fe1": 3.45, "Fe2": 3.35, "O1": 0.25, "O2": 0.05, "O3": 0.26, "O4": 0.05, "O5": 0.05, "O6": 0.05, "O7": 0.08, "O9": 0.08}, "spin_polarisation_at_fermi_level_percent": 54, "list_of_orders": [{"order": "parallel spins", "energy_meV_per_magnetic_atom": 0}, {"order": "spins opposed in none of the Fe2–Fe2 pairs at 3.81 Å, none of the Co–Co pairs at 3.82 Å, none of the Fe1–Fe1 pairs at 3.81 Å, none of the Co–Co pairs at 3.85 Å, none of the Fe1–Fe2 pairs at 3.85 Å and half of the Co–Fe2 pairs at 3.89 Å", "energy_meV_per_magnetic_atom": 28}, {"order": "spins opposed in none of the Fe2–Fe2 pairs at 3.81 Å, none of the Co–Co pairs at 3.82 Å, none of the Fe1–Fe1 pairs at 3.81 Å, none of the Co–Co pairs at 3.85 Å, half of the Fe1–Fe2 pairs at 3.85 Å and none of the Co–Fe2 pairs at 3.89 Å", "energy_meV_per_magnetic_atom": 32}, {"order": "Co opposed to Fe (spins opposed in none of the Fe2–Fe2 pairs at 3.81 Å, none of the Co–Co pairs at 3.82 Å, none of the Fe1–Fe1 pairs at 3.81 Å, none of the Co–Co pairs at 3.85 Å, none of the Fe1–Fe2 pairs at 3.85 Å and all of the Co–Fe2 pairs at 3.89 Å)", "energy_meV_per_magnetic_atom": 85}, {"order": "spins opposed in all of the Fe2–Fe2 pairs at 3.81 Å, all of the Co–Co pairs at 3.82 Å, all of the Fe1–Fe1 pairs at 3.81 Å, all of the Co–Co pairs at 3.85 Å, all of the Fe1–Fe2 pairs at 3.85 Å and all of the Co–Fe2 pairs at 3.89 Å", "energy_meV_per_magnetic_atom": 354}]}, "structure": {"cell": {"a": 7.663, "b": 10.96, "c": 10.945}, "sites": [["Ba", "2a", 0, 0, -0.0014], ["Sr", "2a", 0, 0, 0.4982], ["Sr", "2b", 0.5, 0, 0.4979], ["Sr", "2b", 0.5, 0, 0.9979], ["Sr", "4d", 0, 0.2502, 0.2482], ["Sr", "4e", 0.5, 0.2501, 0.248], ["Co", "4c", 0.2511, 0, 0.2492], ["Fe", "4c", 0.2511, 0, 0.747], ["Fe", "8f", 0.2512, 0.2487, 0.4981], ["O", "2a", 0, 0, 0.2518], ["O", "2a", 0, 0, 0.7449], ["O", "2b", 0.5, 0, 0.2482], ["O", "2b", 0.5, 0, 0.7464], ["O", "4d", 0, 0.2463, 0.4979], ["O", "4e", 0.5, 0.2482, 0.4979], ["O", "8f", 0.2508, 0.1277, 0.3766], ["O", "8f", 0.2505, 0.1237, 0.623], ["O", "8f", 0.2542, 0.131, 0.1217], ["O", "8f", 0.2545, 0.1263, 0.8707]], "relaxed_in": "r²SCAN+U (U = 2.3 eV on Co and 2.5 eV on Fe)", "starting_structure": "a calculated one from the Materials Project"}, "ground_state": {"method": "r²SCAN+U", "program": "dft", "energy_above_hull_meV_per_atom": 33}, "notes_on_the_results": {"notes": ["By their coarse meshes of k-points, the list's energies can be several meV off.", "The pairs that O bridges at over 140° are Fe–O–Fe at 3.81 to 3.89 Å (178 to 180°); Co–O–Co at 3.82 Å (179°) and 3.85 Å (178°); and Co–O–Fe at 3.85 Å (180°) and 3.89 Å (178°).", "This is the lowest state found from 35 collinear starts. The list's distances and energies, per Co or Fe atom, are from rougher runs with fewer k-points, on the structure relaxed from parallel spins. With the two compared states relaxed and with the full k-points, the best other state lies 16.3 meV per Co or Fe atom higher. The list leaves out further states, from +62 up.", "The best other state, which lay at +28 meV per Co or Fe atom in the rougher runs, has relaxed into a structure that differs from the ground state's by a strain of up to 1.1% and shifts of up to 0.13 Å. A start with parallel spins that is relaxed from there reaches no clearly lower form.", "The electrons with a U may settle in several states, and this is the lowest that a search found in this cell.", "The minority spin has a gap of 0.22 eV, with the Fermi level within 0.05 eV of its lower edge.", "The crystal comes out as a metal with its U, which suits insulators: a U favours moments, and an order of charges or orbitals that would open a gap can be missed."]}}